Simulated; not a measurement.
{"material": "amorphous Dy₀.₆Si₀.₄O₁.₇ on SiGe₃", "family": "amorphous insulators on silicon, germanium and other cubic channels", "design": {"channel": "SiGe3", "host": "Dy", "guest": "Si", "share": 0.4, "nitrogen": 0}, "what": "one periodic stack of amorphous Dy₀.₆Si₀.₄O₁.₇ and SiGe₃(001), with two interfaces", "formula": "Dy28Ge64O96Si43", "method": "A stack is periodic, with two abrupt interfaces on SiGe₃(001), and has no native oxide, interlayer, hydrogen or fixed charge. The insulator has just enough extra anions to take the electrons of the faces' cut bonds. The channel is an unstrained, ordered cell of eight atoms, and not a random alloy. The insulator was melted and quenched between the faces by the learned potential PET-MAD, with every mass set to 25 u, under restraints that keep the channel whole, its back bonds free of anions, the anions apart and the film unpolarised. Then r²SCAN relaxed it for up to about eight steps at one k-point, with the channel's inner planes held, and lined up the two sides by the potentials at their atoms. The insulator's edges are medians over 6 cells of the glass alone, which PET-MAD quenched and r²SCAN relaxed. They are from PBE0 with 1/ε∞ of exact exchange, in one snapshot of PET-MAD's zero-point and 300 K vibrations. The channel's edges are HSE06's at r²SCAN's lattice, with the valence edge raised as spin–orbit coupling raises r²SCAN's. The code is our DFT code, but for the channel's lattice and spin–orbit shift and the glass's ε∞, which are VASP's.", "check_against_measurements": {"summary": "This method failed its check, against internal photoemission from one group on 12 channels and photoemission from seven groups on silicon. Between channels, a change in the insulator's conduction edge over the channel's valence edge was 0.68 eV off (root mean square), where 0.5 was allowed and predicting no change gives 0.70. A change of insulator was 0.69 eV off for electrons, against 0.64, and 0.87 for holes, against 0.92. Without silica, both were about twice as far off as predicting no change. Against internal photoemission, the conduction edges of insulators other than silica lay 0.5 eV too low on silicon, on average, and 0.5 eV too high on germanium. Barriers for holes were 0.7 eV too high on average, and Al₂O₃'s and HfO₂'s on silicon 0.9 to 2.3 eV too high. Nine of the alloy channels weren't compared, SiGe among them. The channel's gap, which the barrier for electrons subtracts, is unchecked, as are the density, the permittivity and the bonds.", "properties": {}}, "known_limit": "Where our DFT code holds a lanthanide's 4f shell in the core, it uses pslibrary's PAW files with an added f projector. That projector was set by agreement with VASP, so a repeat in VASP isn't wholly independent.", "caveats": ["The potential feels no long-range field, and it sets where the ions near the interface end up, and so the interface's dipole. Melting eight pairs again in r²SCAN moved their mean barriers by up to 0.7 eV, and the standard errors leave that out.", "A stack has a gap if r²SCAN gives it over 0.3 eV at its one k-point. The others are averaged in, and the mean is unsound if they are the majority.", "The learned potential treated Dy as Y. DFT has Dy with its 4f shell in the core, so the edges leave out any 4f levels.", "By our own rule, a cell is partly crystallised if its cations' strongest Bragg peak is over half a perfect crystal's. Glassy ones have 0.15 to 0.4 of it, and some lie between.", "The hybrid's gaps of these glasses can miss those of real films by about 2 eV either way. Silica's is 9.9 eV against a measured 8.9 (Afanas'ev and Stesmans, 2000)."], "this_stack": {"electron_barrier_ev": 2.915, "hole_barrier_ev": 3.187, "r2scan_gap_at_one_k_point_ev": 1.088}, "mean_of_all_stacks": {"electron_barrier_ev": 2.967, "hole_barrier_ev": 3.135, "percent_with_a_gap": 60.0}, "partly_crystallised": false, "strongest_bragg_peak_of_the_cations": 0.22, "mean_atom_of_the_channel_faces": {"bonds_to_insulator_anions": 2.0, "bonds_to_insulator_cations": 0.0, "bonds_along_the_face": 0.0, "share_with_under_four_bonds": 0.062}, "largest_force_left_ev_angstrom": 0.209, "quench_ps": 13.8, "structure_from_learned_potential": {"lattice_angstrom": [[11.229, 0.0, 0.0], [0.0, 11.229, 0.0], [0.0, 0.0, 32.333]], "sites_fractional": [["Ge", 0.0052, 0.9855, 0.4321], ["Ge", 0.291, 0.2767, 0.4297], ["Ge", 0.9768, 0.4728, 0.4328], ["Ge", 0.2491, 0.7701, 0.4294], ["Ge", 0.4833, 0.9671, 0.4403], ["Ge", 0.7574, 0.272, 0.4302], ["Ge", 0.5054, 0.4942, 0.4323], ["Ge", 0.7753, 0.7883, 0.4385], ["Ge", 0.3892, 0.1187, 0.3914], ["Ge", 0.3751, 0.6266, 0.3923], ["Ge", 0.8752, 0.1231, 0.3928], ["Ge", 0.8688, 0.6282, 0.3941], ["Si", 0.1331, 0.3789, 0.3912], ["Si", 0.1264, 0.8808, 0.3835], ["Si", 0.6324, 0.3853, 0.3853], ["Si", 0.6293, 0.8775, 0.3923], ["Si", 0.2555, 0.0054, 0.3468], ["Si", 0.2504, 0.5031, 0.3483], ["Si", 0.7486, 0.0022, 0.3488], ["Si", 0.7542, 0.5078, 0.3465], ["Ge", 0.0037, 0.2505, 0.3494], ["Ge", 0.9983, 0.7474, 0.3477], ["Ge", 0.5057, 0.2522, 0.3473], ["Ge", 0.5037, 0.7523, 0.349], ["Ge", 0.1264, 0.1236, 0.3039], ["Ge", 0.3736, 0.3764, 0.3039], ["Ge", 0.1264, 0.6236, 0.3039], ["Ge", 0.3736, 0.8764, 0.3039], ["Ge", 0.6264, 0.1236, 0.3039], ["Ge", 0.8736, 0.3764, 0.3039], ["Ge", 0.6264, 0.6236, 0.3039], ["Ge", 0.8736, 0.8764, 0.3039], ["Ge", 0.0014, 0.9986, 0.2595], ["Ge", 0.2486, 0.2514, 0.2595], ["Ge", 0.0014, 0.4986, 0.2595], ["Ge", 0.2486, 0.7514, 0.2595], ["Ge", 0.5014, 0.9986, 0.2595], ["Ge", 0.7486, 0.2514, 0.2595], ["Ge", 0.5014, 0.4986, 0.2595], ["Ge", 0.7486, 0.7514, 0.2595], ["Ge", 0.3736, 0.1236, 0.2161], ["Ge", 0.3736, 0.6236, 0.2161], ["Ge", 0.8736, 0.1236, 0.2161], ["Ge", 0.8736, 0.6236, 0.2161], ["Si", 0.1264, 0.3764, 0.2161], ["Si", 0.1264, 0.8764, 0.2161], ["Si", 0.6264, 0.3764, 0.2161], ["Si", 0.6264, 0.8764, 0.2161], ["Si", 0.2486, 0.9986, 0.1737], ["Si", 0.2486, 0.4986, 0.1737], ["Si", 0.7486, 0.9986, 0.1737], ["Si", 0.7486, 0.4986, 0.1737], ["Ge", 0.0014, 0.2514, 0.1736], ["Ge", 0.0014, 0.7514, 0.1736], ["Ge", 0.5014, 0.2514, 0.1736], ["Ge", 0.5014, 0.7514, 0.1736], ["Ge", 0.1264, 0.1236, 0.1302], ["Ge", 0.3736, 0.3764, 0.1302], ["Ge", 0.1264, 0.6236, 0.1302], ["Ge", 0.3736, 0.8764, 0.1302], ["Ge", 0.6264, 0.1236, 0.1302], ["Ge", 0.8736, 0.3764, 0.1302], ["Ge", 0.6264, 0.6236, 0.1302], ["Ge", 0.8736, 0.8764, 0.1302], ["Ge", 0.0038, 0.9939, 0.0846], ["Ge", 0.2525, 0.2513, 0.0822], ["Ge", 0.0059, 0.4991, 0.0842], ["Ge", 0.2459, 0.7531, 0.0845], ["Ge", 0.5092, 0.9983, 0.0853], ["Ge", 0.7559, 0.2426, 0.087], ["Ge", 0.5045, 0.493, 0.0855], ["Ge", 0.7597, 0.7433, 0.0852], ["Ge", 0.3985, 0.1356, 0.0397], ["Ge", 0.3685, 0.6139, 0.0444], ["Ge", 0.8783, 0.1186, 0.0408], ["Ge", 0.8911, 0.6307, 0.0383], ["Si", 0.1365, 0.3863, 0.0382], ["Si", 0.1109, 0.8651, 0.0373], ["Si", 0.6434, 0.3744, 0.0457], ["Si", 0.6472, 0.8776, 0.044], ["Si", 0.3193, 0.9917, 0.9952], ["Si", 0.2364, 0.5299, 0.9924], ["Si", 0.7507, 0.0032, 0.9949], ["Si", 0.776, 0.4816, 0.0049], ["Ge", 0.9799, 0.2791, 0.002], ["Ge", 0.0121, 0.7392, 0.9834], ["Ge", 0.5545, 0.2406, 0.9959], ["Ge", 0.4958, 0.7598, 0.0116], ["O", 0.4108, 0.4254, 0.736], ["Dy", 0.5768, 0.9226, 0.8229], ["O", 0.3971, 0.2777, 0.6572], ["O", 0.5683, 0.2736, 0.9433], ["Dy", 0.3459, 0.3617, 0.5223], ["O", 0.6363, 0.0956, 0.9868], ["Dy", 0.3208, 0.9523, 0.7313], ["O", 0.0771, 0.6375, 0.5442], ["O", 0.538, 0.2085, 0.8677], ["Si", 0.2069, 0.2374, 0.5859], ["O", 0.9847, 0.0865, 0.8944], ["Dy", 0.2969, 0.6354, 0.8254], ["O", 0.2945, 0.1561, 0.7153], ["O", 0.0701, 0.3087, 0.6797], ["O", 0.5253, 0.008, 0.5854], ["O", 0.6853, 0.5757, 0.7638], ["Dy", 0.9264, 0.4854, 0.5541], ["O", 0.2122, 0.9346, 0.6657], ["O", 0.7203, 0.3222, 0.743], ["Dy", 0.5863, 0.9127, 0.6488], ["O", 0.9763, 0.9427, 0.8134], ["Dy", 0.1807, 0.3162, 0.8336], ["O", 0.14, 0.6268, 0.9785], ["Si", 0.6113, 0.1268, 0.5925], ["O", 0.7324, 0.5219, 0.5363], ["Dy", 0.6476, 0.0936, 0.9149], ["Dy", 0.023, 0.6346, 0.6694], ["Dy", 0.2613, 0.0312, 0.503], ["O", 0.6253, 0.1049, 0.7923], ["Si", 0.0035, 0.0657, 0.7856], ["O", 0.0856, 0.1675, 0.8058], ["O", 0.0258, 0.2241, 0.9522], ["Si", 0.3684, 0.5323, 0.9083], ["Si", 0.0959, 0.5652, 0.7691], ["O", 0.2021, 0.1521, 0.6268], ["Dy", 0.5273, 0.3055, 0.7682], ["O", 0.1303, 0.5463, 0.7205], ["O", 0.5865, 0.4465, 0.818], ["O", 0.8681, 0.258, 0.648], ["O", 0.1778, 0.7229, 0.6346], ["O", 0.754, 0.0339, 0.8523], ["Dy", 0.1741, 0.1038, 0.9142], ["Si", 0.8795, 0.8995, 0.6139], ["O", 0.8532, 0.7466, 0.848], ["O", 0.5513, 0.2562, 0.5835], ["O", 0.2618, 0.2237, 0.4794], ["O", 0.4035, 0.0431, 0.8344], ["O", 0.3359, 0.6702, 0.899], ["Si", 0.5829, 0.5824, 0.7999], ["O", 0.719, 0.1152, 0.5587], ["O", 0.89, 0.4734, 0.6888], ["Si", 0.4076, 0.1843, 0.8488], ["Si", 0.2781, 0.8015, 0.6577], ["Dy", 0.8071, 0.4227, 0.7899], ["O", 0.5659, 0.7018, 0.5458], ["O", 0.6287, 0.6807, 0.8348], ["O", 0.5307, 0.717, 0.9579], ["O", 0.5119, 0.4635, 0.5459], ["O", 0.9844, 0.4688, 0.6204], ["Si", 0.4184, 0.1671, 0.6877], ["Dy", 0.0938, 0.8052, 0.5766], ["O", 0.789, 0.9708, 0.9477], ["Dy", 0.4451, 0.602, 0.7078], ["O", 0.0177, 0.5225, 0.4836], ["Si", 0.7524, 0.652, 0.8615], ["O", 0.0914, 0.023, 0.4741], ["O", 0.3837, 0.8223, 0.8391], ["O", 0.2345, 0.9413, 0.7896], ["O", 0.6855, 0.9736, 0.706], ["Dy", 0.6775, 0.315, 0.5327], ["O", 0.1286, 0.6971, 0.7881], ["O", 0.5746, 0.5593, 0.4757], ["O", 0.8623, 0.1189, 0.7804], ["O", 0.409, 0.3769, 0.4511], ["O", 0.7154, 0.7918, 0.4873], ["O", 0.0737, 0.2448, 0.5684], ["O", 0.0399, 0.0306, 0.7385], ["Si", 0.7516, 0.1346, 0.8131], ["O", 0.5376, 0.1899, 0.7142], ["O", 0.9543, 0.5504, 0.7796], ["O", 0.1822, 0.478, 0.7961], ["O", 0.3206, 0.4676, 0.8673], ["O", 0.6102, 0.7605, 0.703], ["O", 0.5534, 0.9362, 0.8932], ["O", 0.5041, 0.9047, 0.7566], ["Dy", 0.92, 0.77, 0.7778], ["O", 0.2246, 0.9454, 0.8768], ["Dy", 0.73, 0.1673, 0.6998], ["O", 0.8986, 0.7154, 0.7134], ["O", 0.2472, 0.5108, 0.5028], ["O", 0.5044, 0.9919, 0.4931], ["Dy", 0.3958, 0.8533, 0.9137], ["O", 0.9062, 0.8719, 0.4482], ["O", 0.1636, 0.7153, 0.4719], ["O", 0.9196, 0.0125, 0.6443], ["O", 0.2991, 0.1596, 0.5554], ["O", 0.4542, 0.6269, 0.7843], ["O", 0.5218, 0.526, 0.9109], ["O", 0.6566, 0.1111, 0.6394], ["Dy", 0.6575, 0.3649, 0.8824], ["O", 0.3352, 0.5178, 0.6613], ["Si", 0.5969, 0.5742, 0.5269], ["O", 0.6673, 0.2404, 0.472], ["O", 0.3969, 0.8275, 0.6302], ["Si", 0.1369, 0.5979, 0.5004], ["O", 0.3253, 0.0323, 0.9473], ["O", 0.0314, 0.3098, 0.8787], ["O", 0.7829, 0.5128, 0.8571], ["O", 0.1801, 0.9666, 0.0067], ["Si", 0.6353, 0.8702, 0.7364], ["O", 0.7368, 0.8793, 0.6053], ["O", 0.7221, 0.8452, 0.7757], ["Dy", 0.3318, 0.0119, 0.6062], ["O", 0.8532, 0.3169, 0.5537], ["O", 0.7596, 0.2698, 0.8309], ["O", 0.7097, 0.6816, 0.9086], ["O", 0.9467, 0.9442, 0.5711], ["O", 0.3173, 0.4839, 0.9528], ["O", 0.5849, 0.5301, 0.6645], ["O", 0.8714, 0.3679, 0.4511], ["Dy", 0.4609, 0.4279, 0.6213], ["Dy", 0.0826, 0.0948, 0.6777], ["Dy", 0.8988, 0.9244, 0.877], ["Si", 0.2972, 0.9389, 0.833], ["Si", 0.6127, 0.6153, 0.9373], ["O", 0.2355, 0.9188, 0.5571], ["O", 0.9428, 0.7713, 0.624], ["O", 0.4334, 0.0331, 0.6692], ["Si", 0.9476, 0.2265, 0.9066], ["O", 0.3868, 0.8623, 0.9894], ["O", 0.3195, 0.7646, 0.7043], ["O", 0.3724, 0.263, 0.8093], ["O", 0.2776, 0.3651, 0.5864], ["O", 0.3396, 0.888, 0.4514], ["O", 0.6869, 0.5302, 0.9678], ["O", 0.8053, 0.2422, 0.9112], ["Dy", 0.9074, 0.1542, 0.5851], ["Dy", 0.2548, 0.3822, 0.6984], ["Dy", 0.6304, 0.8818, 0.5371], ["O", 0.2933, 0.2057, 0.8794], ["Si", 0.9522, 0.3733, 0.6587], ["Dy", 0.7396, 0.5945, 0.6989], ["O", 0.8702, 0.3867, 0.9849]]}, "structure_after_r2scan": {"lattice_angstrom": [[11.229, 0.0, 0.0], [0.0, 11.229, 0.0], [0.0, 0.0, 32.333]], "sites_fractional": [["Ge", 0.0004, 0.9792, 0.4315], ["Ge", 0.2833, 0.2726, 0.4299], ["Ge", 0.9737, 0.4698, 0.4334], ["Ge", 0.2434, 0.7643, 0.4293], ["Ge", 0.4719, 0.9682, 0.4394], ["Ge", 0.7548, 0.2716, 0.4322], ["Ge", 0.4929, 0.4911, 0.4316], ["Ge", 0.7686, 0.7903, 0.4384], ["Ge", 0.3812, 0.1182, 0.3907], ["Ge", 0.369, 0.624, 0.3914], ["Ge", 0.87, 0.1208, 0.3945], ["Ge", 0.8627, 0.6246, 0.3959], ["Si", 0.1287, 0.3772, 0.3915], ["Si", 0.1227, 0.8767, 0.3835], ["Si", 0.6297, 0.3837, 0.3872], ["Si", 0.6238, 0.8782, 0.3926], ["Si", 0.2518, 0.001, 0.3461], ["Si", 0.2469, 0.5, 0.3475], ["Si", 0.7463, 0.0014, 0.3487], ["Si", 0.751, 0.5046, 0.3467], ["Ge", 0.0003, 0.2474, 0.3496], ["Ge", 0.9939, 0.7438, 0.3477], ["Ge", 0.5043, 0.2509, 0.3474], ["Ge", 0.5012, 0.7506, 0.3488], ["Ge", 0.1264, 0.1236, 0.3039], ["Ge", 0.3736, 0.3764, 0.3039], ["Ge", 0.1264, 0.6236, 0.3039], ["Ge", 0.3736, 0.8764, 0.3039], ["Ge", 0.6264, 0.1236, 0.3039], ["Ge", 0.8736, 0.3764, 0.3039], ["Ge", 0.6264, 0.6236, 0.3039], ["Ge", 0.8736, 0.8764, 0.3039], ["Ge", 0.0014, 0.9986, 0.2595], ["Ge", 0.2486, 0.2514, 0.2595], ["Ge", 0.0014, 0.4986, 0.2595], ["Ge", 0.2486, 0.7514, 0.2595], ["Ge", 0.5014, 0.9986, 0.2595], ["Ge", 0.7486, 0.2514, 0.2595], ["Ge", 0.5014, 0.4986, 0.2595], ["Ge", 0.7486, 0.7514, 0.2595], ["Ge", 0.3736, 0.1236, 0.2161], ["Ge", 0.3736, 0.6236, 0.2161], ["Ge", 0.8736, 0.1236, 0.2161], ["Ge", 0.8736, 0.6236, 0.2161], ["Si", 0.1264, 0.3764, 0.2161], ["Si", 0.1264, 0.8764, 0.2161], ["Si", 0.6264, 0.3764, 0.2161], ["Si", 0.6264, 0.8764, 0.2161], ["Si", 0.2486, 0.9986, 0.1737], ["Si", 0.2486, 0.4986, 0.1737], ["Si", 0.7486, 0.9986, 0.1737], ["Si", 0.7486, 0.4986, 0.1737], ["Ge", 0.0014, 0.2514, 0.1736], ["Ge", 0.0014, 0.7514, 0.1736], ["Ge", 0.5014, 0.2514, 0.1736], ["Ge", 0.5014, 0.7514, 0.1736], ["Ge", 0.1264, 0.1236, 0.1302], ["Ge", 0.3736, 0.3764, 0.1302], ["Ge", 0.1264, 0.6236, 0.1302], ["Ge", 0.3736, 0.8764, 0.1302], ["Ge", 0.6264, 0.1236, 0.1302], ["Ge", 0.8736, 0.3764, 0.1302], ["Ge", 0.6264, 0.6236, 0.1302], ["Ge", 0.8736, 0.8764, 0.1302], ["Ge", 0.9996, 0.9963, 0.0855], ["Ge", 0.2504, 0.2516, 0.0828], ["Ge", 0.0021, 0.5005, 0.0843], ["Ge", 0.2442, 0.7544, 0.0853], ["Ge", 0.5074, 0.0004, 0.0854], ["Ge", 0.7527, 0.2438, 0.0869], ["Ge", 0.5014, 0.4951, 0.0862], ["Ge", 0.7558, 0.7456, 0.0856], ["Ge", 0.393, 0.136, 0.0402], ["Ge", 0.3652, 0.6142, 0.0443], ["Ge", 0.8721, 0.1177, 0.0398], ["Ge", 0.8831, 0.6309, 0.0389], ["Si", 0.1307, 0.3836, 0.0383], ["Si", 0.1054, 0.8641, 0.0404], ["Si", 0.6365, 0.3753, 0.046], ["Si", 0.6414, 0.8771, 0.0433], ["Si", 0.3086, 0.9932, 0.9966], ["Si", 0.2296, 0.5286, 0.9946], ["Si", 0.7385, 0.0059, 0.9943], ["Si", 0.7662, 0.4836, 0.005], ["Ge", 0.9702, 0.2806, 0.0022], ["Ge", 0.0106, 0.7397, 0.9871], ["Ge", 0.5452, 0.2423, 0.9971], ["Ge", 0.4873, 0.7624, 0.0119], ["O", 0.3831, 0.4296, 0.7358], ["Dy", 0.5518, 0.9265, 0.8221], ["O", 0.364, 0.2797, 0.6547], ["O", 0.5513, 0.2739, 0.9441], ["Dy", 0.3401, 0.3521, 0.5231], ["O", 0.6246, 0.0974, 0.987], ["Dy", 0.2893, 0.9608, 0.7316], ["O", 0.0754, 0.6288, 0.5458], ["O", 0.5145, 0.2111, 0.8685], ["Si", 0.1719, 0.2442, 0.5826], ["O", 0.9637, 0.0855, 0.8942], ["Dy", 0.271, 0.6376, 0.8269], ["O", 0.2738, 0.1651, 0.7166], ["O", 0.0422, 0.3059, 0.6909], ["O", 0.4927, 0.0138, 0.5853], ["O", 0.6549, 0.5774, 0.7619], ["Dy", 0.9597, 0.4439, 0.5579], ["O", 0.1821, 0.9453, 0.6657], ["O", 0.6941, 0.3213, 0.7429], ["Dy", 0.553, 0.9166, 0.6468], ["O", 0.9494, 0.9457, 0.8131], ["Dy", 0.1557, 0.3157, 0.8333], ["O", 0.1325, 0.6258, 0.9816], ["Si", 0.5802, 0.132, 0.5901], ["O", 0.7062, 0.5247, 0.5318], ["Dy", 0.6273, 0.0958, 0.915], ["Dy", 0.9979, 0.6332, 0.669], ["Dy", 0.2535, 0.0245, 0.5027], ["O", 0.5982, 0.1095, 0.7914], ["Si", 0.9771, 0.067, 0.7848], ["O", 0.0585, 0.1704, 0.8044], ["O", 0.0068, 0.222, 0.9518], ["Si", 0.3527, 0.5342, 0.9088], ["Si", 0.0688, 0.5679, 0.7699], ["O", 0.1476, 0.1606, 0.6231], ["Dy", 0.5005, 0.3081, 0.7676], ["O", 0.1042, 0.5487, 0.7214], ["O", 0.563, 0.4474, 0.817], ["O", 0.8627, 0.2431, 0.6523], ["O", 0.1464, 0.7319, 0.635], ["O", 0.7285, 0.038, 0.8509], ["Dy", 0.1534, 0.1024, 0.9155], ["Si", 0.8498, 0.8936, 0.6135], ["O", 0.8274, 0.7486, 0.8453], ["O", 0.5169, 0.2584, 0.5782], ["O", 0.2568, 0.2161, 0.4794], ["O", 0.3809, 0.0443, 0.8357], ["O", 0.3192, 0.6721, 0.9005], ["Si", 0.5552, 0.5835, 0.7992], ["O", 0.693, 0.1128, 0.5588], ["O", 0.8568, 0.4714, 0.6868], ["Si", 0.3844, 0.1862, 0.8493], ["Si", 0.2462, 0.8108, 0.6581], ["Dy", 0.7789, 0.4261, 0.7888], ["O", 0.547, 0.7117, 0.544], ["O", 0.6032, 0.6806, 0.8341], ["O", 0.5175, 0.7179, 0.9584], ["O", 0.4891, 0.4736, 0.5481], ["O", 0.9887, 0.4528, 0.6261], ["Si", 0.3922, 0.1737, 0.6868], ["Dy", 0.0671, 0.8028, 0.5746], ["O", 0.7732, 0.9731, 0.9468], ["Dy", 0.4131, 0.6072, 0.7075], ["O", 0.0174, 0.5154, 0.4843], ["Si", 0.7286, 0.6535, 0.86], ["O", 0.0847, 0.0152, 0.4744], ["O", 0.361, 0.8246, 0.8395], ["O", 0.209, 0.9466, 0.7909], ["O", 0.6513, 0.9766, 0.7044], ["Dy", 0.6589, 0.3332, 0.5342], ["O", 0.1019, 0.6997, 0.7888], ["O", 0.543, 0.5677, 0.4756], ["O", 0.836, 0.1199, 0.7791], ["O", 0.4009, 0.3709, 0.451], ["O", 0.7055, 0.8129, 0.4863], ["O", 0.0411, 0.2628, 0.5617], ["O", 0.0153, 0.0267, 0.7385], ["Si", 0.7256, 0.1384, 0.8118], ["O", 0.5127, 0.2003, 0.7118], ["O", 0.9261, 0.5552, 0.7789], ["O", 0.1533, 0.4809, 0.7978], ["O", 0.302, 0.4706, 0.868], ["O", 0.5781, 0.7628, 0.702], ["O", 0.5349, 0.937, 0.8931], ["O", 0.4735, 0.9092, 0.7562], ["Dy", 0.8937, 0.7733, 0.7764], ["O", 0.203, 0.946, 0.8779], ["Dy", 0.7015, 0.1674, 0.6993], ["O", 0.8718, 0.7146, 0.7123], ["O", 0.2427, 0.5022, 0.5038], ["O", 0.4849, 0.9966, 0.4928], ["Dy", 0.3763, 0.8562, 0.9138], ["O", 0.9098, 0.8569, 0.4461], ["O", 0.1626, 0.7106, 0.4733], ["O", 0.8859, 0.0062, 0.6446], ["O", 0.2667, 0.1617, 0.5558], ["O", 0.4252, 0.6275, 0.7848], ["O", 0.5065, 0.5269, 0.9116], ["O", 0.6282, 0.1242, 0.6373], ["Dy", 0.6375, 0.3653, 0.8821], ["O", 0.3032, 0.5216, 0.6612], ["Si", 0.5739, 0.5815, 0.526], ["O", 0.6679, 0.2465, 0.4754], ["O", 0.3657, 0.8357, 0.631], ["Si", 0.1347, 0.5923, 0.5013], ["O", 0.3067, 0.0323, 0.9485], ["O", 0.0096, 0.3097, 0.8786], ["O", 0.7588, 0.5142, 0.8562], ["O", 0.1719, 0.9677, 0.0105], ["Si", 0.603, 0.8731, 0.7352], ["O", 0.7066, 0.8784, 0.6056], ["O", 0.6926, 0.848, 0.7738], ["Dy", 0.2967, 0.0218, 0.6074], ["O", 0.8185, 0.3258, 0.5676], ["O", 0.7354, 0.2725, 0.8301], ["O", 0.6919, 0.6842, 0.9077], ["O", 0.917, 0.9422, 0.5712], ["O", 0.3042, 0.4835, 0.9535], ["O", 0.5508, 0.533, 0.6645], ["O", 0.8747, 0.3607, 0.4528], ["Dy", 0.4294, 0.4361, 0.6205], ["Dy", 0.0394, 0.0991, 0.6774], ["Dy", 0.8712, 0.9278, 0.8754], ["Si", 0.2739, 0.9408, 0.8338], ["Si", 0.5988, 0.6164, 0.9374], ["O", 0.2084, 0.9217, 0.5588], ["O", 0.9132, 0.7654, 0.6228], ["O", 0.405, 0.0395, 0.6688], ["Si", 0.9272, 0.2252, 0.9064], ["O", 0.3779, 0.8654, 0.9905], ["O", 0.2862, 0.772, 0.7046], ["O", 0.3487, 0.2633, 0.8095], ["O", 0.2446, 0.3697, 0.584], ["O", 0.3318, 0.8842, 0.4508], ["O", 0.6771, 0.5331, 0.9676], ["O", 0.7845, 0.2416, 0.9107], ["Dy", 0.8741, 0.1496, 0.587], ["Dy", 0.2278, 0.3831, 0.6994], ["Dy", 0.6127, 0.8903, 0.5359], ["O", 0.2692, 0.2066, 0.8797], ["Si", 0.9345, 0.3673, 0.6639], ["Dy", 0.7093, 0.5987, 0.6973], ["O", 0.8618, 0.3896, 0.9853]]}, "definitions": "The barrier for holes is the channel's valence edge less the insulator's, and that for electrons is the insulator's conduction edge less the channel's. By our own rule, the glass's valence edge passes over one filled level for every 20 anions, which in oxides usually puts it 0.2 to 0.7 eV under the highest, and with nitrogen can put it further. Its conduction edge passes over up to as many empty levels that are spread over fewer than ten atoms.", "run_times": ["r²SCAN and HSE06 on the channel's crystal in our DFT code (8 atoms): 227 s on 16 vCPUs (AMD EPYC).", "melt, quench and vibrations of the glass with PET-MAD, 6 runs (108 atoms): 1,056 to 2,107 s each on 4 vCPUs (AMD EPYC, Intel Xeon).", "r²SCAN relaxation of the glass in our DFT code, 6 runs (108 atoms): 201 to 553 s each on 16 vCPUs (AMD EPYC, Intel Xeon).", "levels of the glass in our DFT code, once with HSE06 and twice with dielectric-dependent PBE0, 6 runs (108 atoms): 202 to 467 s each on 16 vCPUs (AMD EPYC, Intel Xeon).", "melt and quench of the insulator on the channel with PET-MAD, 10 runs (231 atoms): 1,111 to 1,419 s each on 16 vCPUs (AMD EPYC, Intel Xeon).", "r²SCAN relaxation of the stack in our DFT code, 10 runs (231 atoms): 155 to 488 s each on 16 vCPUs (AMD EPYC, Intel Xeon)."]}